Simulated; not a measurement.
{"formula": "Co3NiPt4", "space_group": "I4/mmm", "property": "magnetocrystalline anisotropy and orbital moments", "method": {"name": "r²SCAN with spin–orbit coupling, in the projected form, by second variation, summed by tetrahedra", "program": "dft", "known_error": "On 20 ferromagnetic metals in our tests, given their measured structures and orders, it had the measured easy direction for 16 and the anisotropy constant within a factor of two for 10, but another order can reverse its sign. r²SCAN has no unique form for spins that can tilt. On 60 random magnets with small cells, in the DFT code but with smearing, older PAW data and coarser k-meshes, the spin–orbit part in its multicollinear form, which we trust less, differed from the projected form's by a median of 21%, and had the other sign for 6. In the projected form, second variation came within 10% of self-consistent runs for 56 of the 58 of those that had both."}, "notes": ["The anisotropy field is 2K/M, the magnetic hardness is √(K/μ₀M²), and the bound on the energy product is for a coercivity as large as that field.", "With so heavy an element, second variation can be a third off a self-consistent result.", "The anisotropy is for 0 K, and includes the dipolar energy. We haven't tested the orbital moments against measurements.", "An element's sites are numbered as they come in the structure.", "The remaining notes are on the crystal's structure and ground state.", "r²SCAN can give a metal moments that are too large, or that the real one lacks, and can choose the wrong order."], "values": {"anisotropy_constant_MJ_per_m3": 2.41, "anisotropy_energy_meV_per_magnetic_atom": 0.4, "easy_axis": "c", "direction_is_clear_of_the_k_point_error": true, "anisotropy_field_T": 6.4, "magnetic_hardness_parameter": 1.85, "bound_on_the_energy_product_kJ_per_m3": 176, "spin_magnetisation_T": 0.94, "orbital_moments_μB": {"spins along c": {"Co1": 0.089, "Co2": 0.129, "Ni": 0.042, "Pt": 0.089}, "spins along a": {"Co1": 0.087, "Co2": 0.075, "Ni": 0.035, "Pt": 0.093}}}, "structure": {"cell": {"a": 3.811, "c": 14.669}, "sites": [["Co", "2a", 0, 0, 0], ["Co", "4e", 0, 0, 0.2512], ["Ni", "2b", 0, 0, 0.5], ["Pt", "8g", 0, 0.5, 0.1249]], "relaxed_in": "r²SCAN", "starting_structure": "a calculated one from the Alexandria database"}, "ground_state": {"method": "r²SCAN", "program": "dft", "energy_above_hull_meV_per_atom": 0, "magnetic_order": "ferromagnetic"}, "notes_on_the_results": {"notes": ["Spin–orbit coupling is added to the collinear state by second variation. In r²SCAN the spin moments within atomic spheres are Co1 2.20, Co2 2.19, Ni 0.97, Pt 0.39 μB. The magnetic atoms are taken to be those of Co1, Co2 and Ni.", "The easy axis is c. Spins at right angles to it, along a, cost 0.40 meV per magnetic atom more, so K = 2.41 MJ/m³, to within about 0.19 from the k-points and how they are summed.", "In meV per magnetic atom, the energy along a less that along c is made of +0.43 from spin–orbit coupling in second variation with smearing, −0.02 from removing the smearing and −0.01 from the dipolar fields between the atoms (without a sample's shape). Half the change in each element's spin–orbit energy is Co +0.08, Ni −0.01, Pt +0.36. That splits what two elements cause together equally between them, and would add up to the first part if second order were exact.", "Orbital moments are means over a site's atoms, projected on orthogonalised (Löwdin) atomic orbitals, in second variation, and positive where parallel to the atom's spin.", "The dipolar part is summed over the spin density of the run without spin–orbit coupling. It leaves out each atom's field on itself, taking an atom to be all the points that lie nearest to it.", "In its projected form, r²SCAN sees the spin density only along the direction that is being tested, so a tilt of the spins away from that direction has no exchange field.", "The finest k-mesh has 13,824 points. The directions' energies are summed on it by tetrahedra, which have no smearing but converge more slowly with the k-mesh. The density, the spin and orbital moments and the elements' shares have a Gaussian smearing of 0.1 eV. The PAW data and the cutoff, of 627 eV, are the defaults of the DFT code."]}, "run_times": {"this_property": ["r²SCAN single point (8 atoms, 512 k-points, spin-polarised): 1.7 min on 4 vCPUs (Intel Xeon).", "NumPy and SciPy, dipolar sum over the spin density: 8 s on 4 vCPUs (Intel Xeon).", "r²SCAN single point with force-theorem magnetic anisotropy, continued from the converged state, 3 runs (8 atoms, 512 k-points, spin-polarised): from 3.0 min to 20 min (13,824-point k-mesh for the non-self-consistent bands) on 4 vCPUs (Intel Xeon), summing to 38 min.", "Together these used 2.7 vCPU-hours."]}}